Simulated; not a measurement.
{"subject": "Diffusion of Zn along the coincidence interface of Rh(111) with Ta-terminated WC-type TaN(0001)", "series": ["Solutes and the host's own atoms diffusing along the coincidence interface of Rh(111) with Ta-terminated WC-type TaN(0001), in which the moving element changes", "Diffusion of Zn along interfaces of Rh (fcc), in which the liner or cap changes"], "method": "Plane-wave PAW r²SCAN, at a cutoff of 510 eV, with no spin–orbit coupling, zero-point energy, tunnelling or entropy. The periodic cell has 187 sites and one defect, 10.7 Å from its images. Its size is fixed, as are the atoms at its second interface, 13.3 Å away through the Rh and 10.9 Å on the other side. The perfect crystal's cell has 108 sites, and meshes that are about as dense. A learned potential proposed the defect's forms and the hops between them, some of several atoms at once, from 4.5 Å into the Rh, where heights are negative, to 1.0 Å beyond the interface. The guest wasn't tried on the sites of the TaN or inside that, where it may lie lower. An optimiser of ours then relaxed on r²SCAN's forces the forms that might be lowest, and the forms and saddles of the lowest routes, aiming at 0.03 eV/Å, on 4 k-points and with a Gaussian smearing of 0.25 eV. Those runs had no spin. For some lesser hop it found only a path that stays under the route's top, and no saddle. Hops in which atoms pass from site to site in a ring round the cell were left out. Each relaxed hop was traced from end to end, in steps that move no atom by more than about 1 Å, so a short one may have no points but its ends and its top. No frequencies were calculated. Each energy is a single point on 25 k-points, with a search for lower electronic states, extrapolated from a smearing of 0.15 eV. There the program solves a few k-points and interpolates to the rest, and the search's trials take a coarser mesh. The other methods are such single points on r²SCAN's deciding structures, on 25 k-points, scaled to their own volume of Rh: PBEsol (480 eV, lengths × 0.9943) and RPBE (480 eV, lengths × 1.0142). Lengths, charges and moments are r²SCAN's. A route is a chain of hops that carries Zn on without end, at least partly along the named direction, and its migration barrier is its highest point over that defect's lowest form. A guest and its vacancy or extra atom travel together, within about half the cell's width, so routes on which they part are left out. Each activation energy counts from the lowest state in its own cell, so where the interface binds the mover it can have a higher one than the crystal and still carry more. An activation energy adds the cost of forming that defect from the lowest state of Zn in the same cell, with the host's atoms taken from or given to the perfect crystal.", "known_errors": "In random cases without a gap, a second search, twice as hard and on another potential, changed the easiest direction's value by 0.03 eV on average (2% of the mean value), and by over 0.1 eV in 4 of 32, and the other direction's by 0.02 eV on average (1% of the mean value), and by over 0.1 eV in 3 of 32. In tests, mostly of metals' grain boundaries, a new search in a cell of about twice the area changed the easiest direction's value by 0.15 eV on average (8% of the mean value), and by over 0.1 eV in 7 of 12, and the other direction's by 0.13 eV on average (6% of the mean value), and by over 0.1 eV in 3 of 11. One ordered boundary or interface at 0 K isn't a real one, which is more disordered and has many routes.", "lab_check": "This sort missed its lab check, of activation energies along wires' interfaces. Differences between liners or caps were off by 0.39 eV, or 128% of their measured size. Real liners and caps are often amorphous, and ours are crystals.", "clean_interface": {"method": "r²SCAN", "surface_cells_of_wire_and_partner": [16, 13], "angle_between_their_shortest_lattice_vectors_deg": 13.9, "wire_strain_percent": 0, "partner_principal_strains_percent": [1.5, 1.5], "wire_thickness_A": 13.3, "partner_thickness_A": 10.9, "wire_atoms_in_a_full_layer": 16, "wire_atoms_added_at_the_interface": 0, "wires_outer_layers": [{"atoms": 16, "spacing_from_the_partners_first_layer_A": 2.23}], "pairs_across_the_interface": {"Rh-N": {"shortest_A": 3.6}, "Rh-Ta": {"shortest_A": 2.46, "within_3.74_A": {"pairs_per_nm2": 54.0, "mean_A": 2.97}}}, "work_of_separation_J_m2": 5.8, "work_of_parting_one_layer_within_the_wire_J_m2": 3.48, "found_by": "learned potentials' searches over translations and the number of the wire's atoms, with the lowest forms relaxed in r²SCAN. The orientation and termination were chosen, and the interface was kept sharp."}, "in_the_perfect_crystal": [{"defect": "Zn on a site", "searched": {"PET-MAD": {"starts": 5, "forms": 1}, "r²SCAN": {"forms": 1}}, "forms": [{"form": "A", "Zn": {"neighbours_A": {"Rh": [2.69, 2.69, 2.69, 2.69, 2.69, 2.69, 2.69, 2.69, 2.69, 2.69, 2.69, 2.69]}, "next_atom_beyond_those_A": 3.79, "Voronoi_volume_A3": 13.7, "from_the_nearest_Rh_site_A": 0.0, "Bader_charge_e": 0.52}, "over_the_lowest_form_eV": {"r²SCAN": 0.0}}], "lowest_form_over_the_lowest_state_of_Zn_here_eV": {"r²SCAN": 0.0, "PBEsol": 0.0, "RPBE": 0.0}}, {"defect": "Zn in place of Rh, with one Rh vacancy", "searched": {"PET-MAD": {"starts": 20, "forms": 5, "paths": 11}, "r²SCAN": {"forms": 4, "paths": 2, "further_tops_looked_at": 2}}, "forms": [{"form": "A", "Zn": {"neighbours_A": {"Rh": [2.68, 2.68, 2.68, 2.68, 2.69, 2.69, 2.7, 2.7, 2.7, 2.7, 2.71, 2.73]}, "next_atom_beyond_those_A": 3.77, "Voronoi_volume_A3": 13.8, "from_the_nearest_Rh_site_A": 0.03, "Bader_charge_e": 0.53}, "emptiest_Rh_site_before_it_was_emptied": {"neighbours_A": {"Rh": [2.69, 2.69, 2.69, 2.69, 2.69, 2.69, 2.69, 2.69, 2.69, 2.69, 2.69, 2.69]}, "next_atom_beyond_those_A": 3.8, "Voronoi_volume_A3": 13.7}, "nearest_atom_to_that_site_now_A": 2.63, "Zn_to_that_A": 5.35, "over_the_lowest_form_eV": {"r²SCAN": 0.0}}, {"form": "B", "Zn": {"neighbours_A": {"Rh": [2.65, 2.65, 2.65, 2.65, 2.67, 2.68, 2.72, 2.72, 2.72, 2.72, 2.76]}, "next_atom_beyond_those_A": 3.7, "Voronoi_volume_A3": 14.9, "from_the_nearest_Rh_site_A": 0.08, "Bader_charge_e": 0.5}, "emptiest_Rh_site_before_it_was_emptied": {"neighbours_A": {"Rh": [2.69, 2.69, 2.69, 2.69, 2.69, 2.69, 2.69, 2.69, 2.69, 2.69, 2.69, 2.69]}, "next_atom_beyond_those_A": 3.8, "Voronoi_volume_A3": 13.7}, "nearest_atom_to_that_site_now_A": 2.61, "Zn_to_that_A": 2.61, "over_the_lowest_form_eV": {"r²SCAN": 0.01}}, {"form": "C", "Zn": {"neighbours_A": {"Rh": [2.68, 2.68, 2.68, 2.69, 2.69, 2.69, 2.69, 2.69, 2.69, 2.69, 2.71, 2.71]}, "next_atom_beyond_those_A": 3.79, "Voronoi_volume_A3": 13.8, "from_the_nearest_Rh_site_A": 0.0, "Bader_charge_e": 0.51}, "emptiest_Rh_site_before_it_was_emptied": {"neighbours_A": {"Rh": [2.69, 2.69, 2.69, 2.69, 2.69, 2.69, 2.69, 2.69, 2.69, 2.69, 2.69, 2.69]}, "next_atom_beyond_those_A": 3.8, "Voronoi_volume_A3": 13.7}, "nearest_atom_to_that_site_now_A": 2.64, "Zn_to_that_A": 4.65, "over_the_lowest_form_eV": {"r²SCAN": 0.03}}, {"form": "D", "Zn": {"neighbours_A": {"Rh": [2.68, 2.68, 2.69, 2.69, 2.69, 2.69, 2.69, 2.69, 2.69, 2.69, 2.7, 2.7]}, "next_atom_beyond_those_A": 3.79, "Voronoi_volume_A3": 13.8, "from_the_nearest_Rh_site_A": 0.0, "Bader_charge_e": 0.51}, "emptiest_Rh_site_before_it_was_emptied": {"neighbours_A": {"Rh": [2.69, 2.69, 2.69, 2.69, 2.69, 2.69, 2.69, 2.69, 2.69, 2.69, 2.69, 2.69]}, "next_atom_beyond_those_A": 3.8, "Voronoi_volume_A3": 13.7}, "nearest_atom_to_that_site_now_A": 2.64, "Zn_to_that_A": 6.01, "over_the_lowest_form_eV": {"r²SCAN": 0.07}}], "lowest_form_over_the_lowest_state_of_Zn_here_eV": {"r²SCAN": 1.78, "PBEsol": 2.0, "RPBE": 1.65}, "main_hops": [{"hop": 1, "between_forms": ["B", "B"], "atoms_that_move_A": [["Zn", 2.53]], "Zn_at_the_top": {"neighbours_A": {"Rh": [2.43, 2.43, 2.43, 2.43]}, "next_atom_beyond_those_A": 2.94, "Voronoi_volume_A3": 17.1, "Bader_charge_e": 0.53}, "top_over_its_two_ends_eV": {"r²SCAN": [0.7, 0.7]}, "top_over_the_lowest_form_eV": {"r²SCAN": 0.71}}, {"hop": 2, "between_forms": ["B", "B"], "atoms_that_move_A": [["Rh", 2.65]], "Rh_at_the_top": {"neighbours_A": {"Rh": [2.44, 2.48, 2.5, 2.85, 2.86, 2.97, 2.97], "Zn": [2.45]}, "next_atom_beyond_those_A": 3.47, "Voronoi_volume_A3": 17.2, "Bader_charge_e": -0.0}, "top_over_its_two_ends_eV": {"r²SCAN": [1.69, 1.69]}, "top_over_the_lowest_form_eV": {"r²SCAN": 1.7}}], "lowest_route_in_any_direction": {"hops_in_a_repeat": 4, "repeat_A": 2.69, "highest_hop": 2, "migration_barrier_eV": {"r²SCAN": 1.7, "PBEsol": 1.82, "RPBE": 1.59}}}, {"defect": "Zn as an interstitial, or on a site beside an interstitial Rh atom", "not_calculated": "The learned potential put this defect's forms, and any routes that it found, over 1 eV above another's."}], "at_the_interface": [{"defect": "Zn on a site", "searched": {"PET-MAD": {"starts": 28, "forms": 12}, "r²SCAN": {"forms": 6}}, "forms": [{"form": "A", "Zn": {"height_A": -3.34, "neighbours_A": {"Rh": [2.64, 2.66, 2.66, 2.69, 2.7, 2.7, 2.71, 2.72, 2.73, 2.74, 2.77, 2.84]}, "next_atom_beyond_those_A": 3.71, "Voronoi_volume_A3": 14.1, "from_the_nearest_Rh_site_A": 0.05, "Bader_charge_e": 0.49}, "over_the_lowest_form_eV": {"r²SCAN": 0.0}}, {"form": "B", "Zn": {"height_A": -3.28, "neighbours_A": {"Rh": [2.67, 2.68, 2.69, 2.7, 2.71, 2.72, 2.73, 2.75, 2.75, 2.76, 2.77, 2.78]}, "next_atom_beyond_those_A": 3.7, "Voronoi_volume_A3": 14.3, "from_the_nearest_Rh_site_A": 0.05, "Bader_charge_e": 0.47}, "over_the_lowest_form_eV": {"r²SCAN": 0.04}}, {"form": "C", "Zn": {"height_A": -3.34, "neighbours_A": {"Rh": [2.67, 2.68, 2.68, 2.69, 2.69, 2.69, 2.7, 2.72, 2.73, 2.74, 2.74, 2.8]}, "next_atom_beyond_those_A": 3.63, "Voronoi_volume_A3": 14.1, "from_the_nearest_Rh_site_A": 0.04, "Bader_charge_e": 0.48}, "over_the_lowest_form_eV": {"r²SCAN": 0.07}}], "lowest_form_over_the_lowest_state_of_Zn_here_eV": {"r²SCAN": 0.0, "PBEsol": 0.0, "RPBE": 0.0}}, {"defect": "Zn in place of Rh, with one Rh vacancy", "searched": {"PET-MAD": {"starts": 292, "forms": 300, "paths": 1228}, "r²SCAN": {"forms": 62, "paths": 28, "further_tops_looked_at": 34}}, "forms": [{"form": "A", "Zn": {"height_A": -3.4, "neighbours_A": {"Rh": [2.58, 2.62, 2.64, 2.66, 2.69, 2.69, 2.7, 2.7, 2.72, 2.72, 2.78]}, "next_atom_beyond_those_A": 3.71, "Voronoi_volume_A3": 14.5, "from_the_nearest_Rh_site_A": 0.08, "Bader_charge_e": 0.47}, "emptiest_Rh_site_before_it_was_emptied": {"height_A": -1.27, "neighbours_A": {"Ta": [2.46], "Rh": [2.62, 2.63, 2.64, 2.66, 2.66, 2.68, 2.7, 2.71, 2.72]}, "next_atom_beyond_those_A": 3.44, "Voronoi_volume_A3": 14.2}, "nearest_atom_to_that_site_now_A": 2.29, "Zn_to_that_A": 2.69, "over_the_lowest_form_eV": {"r²SCAN": 0.0}}, {"form": "B", "Zn": {"height_A": -3.29, "neighbours_A": {"Rh": [2.62, 2.64, 2.66, 2.66, 2.69, 2.72, 2.74, 2.74, 2.75, 2.77, 2.79]}, "next_atom_beyond_those_A": 3.65, "Voronoi_volume_A3": 15.2, "from_the_nearest_Rh_site_A": 0.11, "Bader_charge_e": 0.47}, "emptiest_Rh_site_before_it_was_emptied": {"height_A": -1.27, "neighbours_A": {"Ta": [2.46], "Rh": [2.62, 2.63, 2.64, 2.66, 2.66, 2.68, 2.7, 2.71, 2.72]}, "next_atom_beyond_those_A": 3.44, "Voronoi_volume_A3": 14.2}, "nearest_atom_to_that_site_now_A": 2.29, "Zn_to_that_A": 2.55, "over_the_lowest_form_eV": {"r²SCAN": 0.02}}, {"form": "C", "Zn": {"height_A": -3.4, "neighbours_A": {"Rh": [2.6, 2.61, 2.64, 2.67, 2.7, 2.71, 2.71, 2.72, 2.72, 2.73, 2.74, 2.82]}, "next_atom_beyond_those_A": 3.69, "Voronoi_volume_A3": 13.9, "from_the_nearest_Rh_site_A": 0.13, "Bader_charge_e": 0.47}, "emptiest_Rh_site_before_it_was_emptied": {"height_A": -1.27, "neighbours_A": {"Ta": [2.46], "Rh": [2.62, 2.63, 2.64, 2.66, 2.66, 2.68, 2.7, 2.71, 2.72]}, "next_atom_beyond_those_A": 3.44, "Voronoi_volume_A3": 14.2}, "nearest_atom_to_that_site_now_A": 2.28, "Zn_to_that_A": 3.73, "over_the_lowest_form_eV": {"r²SCAN": 0.08}}, {"form": "D", "Zn": {"height_A": -3.34, "neighbours_A": {"Rh": [2.65, 2.66, 2.67, 2.68, 2.71, 2.71, 2.72, 2.73, 2.74, 2.75, 2.82]}, "next_atom_beyond_those_A": 3.6, "Voronoi_volume_A3": 15.2, "from_the_nearest_Rh_site_A": 0.04, "Bader_charge_e": 0.46}, "emptiest_Rh_site_before_it_was_emptied": {"height_A": -3.38, "neighbours_A": {"Rh": [2.65, 2.66, 2.67, 2.68, 2.68, 2.69, 2.69, 2.7, 2.7, 2.73, 2.79, 2.86]}, "next_atom_beyond_those_A": 3.75, "Voronoi_volume_A3": 14.0}, "nearest_atom_to_that_site_now_A": 2.58, "Zn_to_that_A": 2.63, "over_the_lowest_form_eV": {"r²SCAN": 0.38}}, {"form": "E", "Zn": {"height_A": -3.42, "neighbours_A": {"Rh": [2.6, 2.63, 2.67, 2.67, 2.68, 2.68, 2.7, 2.7, 2.7, 2.71, 2.73]}, "next_atom_beyond_those_A": 3.66, "Voronoi_volume_A3": 14.3, "from_the_nearest_Rh_site_A": 0.04, "Bader_charge_e": 0.45}, "emptiest_Rh_site_before_it_was_emptied": {"height_A": -1.13, "neighbours_A": {"Ta": [2.48, 3.06, 3.14], "Rh": [2.61, 2.62, 2.69, 2.7, 2.71, 2.75, 2.76, 2.77, 2.8]}, "next_atom_beyond_those_A": 3.75, "Voronoi_volume_A3": 14.5}, "nearest_atom_to_that_site_now_A": 2.0, "Zn_to_that_A": 2.73, "over_the_lowest_form_eV": {"r²SCAN": 0.41}}, {"form": "F", "Zn": {"height_A": -3.35, "neighbours_A": {"Rh": [2.65, 2.67, 2.68, 2.68, 2.68, 2.69, 2.71, 2.72, 2.74, 2.75, 2.88]}, "next_atom_beyond_those_A": 3.75, "Voronoi_volume_A3": 15.3, "from_the_nearest_Rh_site_A": 0.06, "Bader_charge_e": 0.47}, "emptiest_Rh_site_before_it_was_emptied": {"height_A": -3.36, "neighbours_A": {"Rh": [2.66, 2.67, 2.67, 2.67, 2.68, 2.68, 2.71, 2.71, 2.74, 2.75, 2.75, 2.77]}, "next_atom_beyond_those_A": 3.66, "Voronoi_volume_A3": 14.0}, "nearest_atom_to_that_site_now_A": 2.62, "Zn_to_that_A": 2.62, "over_the_lowest_form_eV": {"r²SCAN": 0.45}}, {"form": "G", "Zn": {"height_A": -3.45, "neighbours_A": {"Rh": [2.58, 2.58, 2.63, 2.67, 2.7, 2.7, 2.73, 2.73, 2.77, 2.78, 2.81]}, "next_atom_beyond_those_A": 3.63, "Voronoi_volume_A3": 15.1, "from_the_nearest_Rh_site_A": 0.06, "Bader_charge_e": 0.47}, "emptiest_Rh_site_before_it_was_emptied": {"height_A": -3.36, "neighbours_A": {"Rh": [2.66, 2.67, 2.67, 2.67, 2.68, 2.68, 2.71, 2.71, 2.74, 2.75, 2.75, 2.77]}, "next_atom_beyond_those_A": 3.66, "Voronoi_volume_A3": 14.0}, "nearest_atom_to_that_site_now_A": 2.59, "Zn_to_that_A": 2.62, "over_the_lowest_form_eV": {"r²SCAN": 0.45}}], "lowest_form_over_the_lowest_state_of_Zn_here_eV": {"r²SCAN": 1.3, "PBEsol": 1.39, "RPBE": 1.26}, "main_hops": [{"hop": 1, "between_forms": ["D", "F"], "atoms_that_move_A": [["Zn", 2.58]], "Zn_at_the_top": {"height_A": -3.29, "neighbours_A": {"Rh": [2.45, 2.46, 2.46, 2.47]}, "next_atom_beyond_those_A": 2.91, "Voronoi_volume_A3": 17.6, "Bader_charge_e": 0.5}, "top_over_its_two_ends_eV": {"r²SCAN": [0.71, 0.64]}, "top_over_the_lowest_form_eV": {"r²SCAN": 1.09}}, {"hop": 2, "between_forms": ["one that isn't listed", "one that isn't listed"], "atoms_that_move_A": [["Rh", 2.78], ["Rh", 0.82]], "Rh_at_the_top": {"height_A": -2.27, "neighbours_A": {"Rh": [2.46, 2.48, 2.52, 2.53, 2.65, 2.81, 2.84, 2.92]}, "next_atom_beyond_those_A": 3.25, "Voronoi_volume_A3": 16.6, "Bader_charge_e": -0.04}, "top_over_the_lowest_form_eV": {"r²SCAN": 1.65}}, {"hop": 3, "between_forms": ["E", "G"], "atoms_that_move_A": [["Rh", 2.83]], "Rh_at_the_top": {"height_A": -2.31, "neighbours_A": {"Rh": [2.43, 2.51, 2.53, 2.69, 2.83, 2.84, 2.98], "Zn": [2.53]}, "next_atom_beyond_those_A": 3.28, "Voronoi_volume_A3": 16.8, "Bader_charge_e": -0.09}, "top_over_its_two_ends_eV": {"r²SCAN": [1.27, 1.23]}, "top_over_the_lowest_form_eV": {"r²SCAN": 1.68}}, {"hop": 4, "between_forms": ["one that isn't listed", "one that isn't listed"], "atoms_that_move_A": [["Rh", 2.48]], "Rh_at_the_top": {"height_A": -2.29, "neighbours_A": {"Rh": [2.51, 2.52, 2.53, 2.55]}, "next_atom_beyond_those_A": 2.9, "Voronoi_volume_A3": 17.2, "Bader_charge_e": -0.01}, "top_over_the_lowest_form_eV": {"r²SCAN": 1.7}}], "lowest_route_along_[-101]": {"highest_hop": 4, "migration_barrier_eV": {"r²SCAN": 1.7, "PBEsol": 1.88, "RPBE": 1.56}}, "lowest_route_along_[1-21]": {"highest_hop": 4, "migration_barrier_eV": {"r²SCAN": 1.7, "PBEsol": 1.88, "RPBE": 1.56}}}, {"defect": "Zn as an interstitial, or on a site beside an interstitial Rh atom", "not_calculated": "The learned potential put this defect's forms, and any routes that it found, over 1 eV above another's."}], "result": {"in the perfect crystal": {"carried_in_r²SCAN_by": "Zn in place of Rh, with one Rh vacancy", "activation_energy_eV": {"r²SCAN": 3.48, "PBEsol": 3.82, "RPBE": 3.24}}, "along [-101]": {"carried_in_r²SCAN_by": "Zn in place of Rh, with one Rh vacancy", "activation_energy_eV": {"r²SCAN": 3.0, "PBEsol": 3.26, "RPBE": 2.82}}, "along [1-21]": {"carried_in_r²SCAN_by": "Zn in place of Rh, with one Rh vacancy", "activation_energy_eV": {"r²SCAN": 3.0, "PBEsol": 3.26, "RPBE": 2.82}}, "segregation_energy_eV_negative_if_bound": {"r²SCAN": -0.15, "PBEsol": -0.17, "RPBE": -0.16}, "easiest_top_over_the_lowest_state_in_the_perfect_crystal_eV": {"r²SCAN": 2.85, "PBEsol": 3.09, "RPBE": 2.66}, "easiest_direction_less_the_perfect_crystal_eV": {"r²SCAN": -0.48, "PBEsol": -0.55, "RPBE": -0.43}, "agreement": "The methods agree on the sign. In r²SCAN, PBEsol and RPBE the activation energy is lower along the interface. They span 0.12 eV, or 22% of the largest.", "with_the_segregation_energy_counted": {"about": "That difference plus the segregation energy is the change in the activation energy of the flux of Zn, while it's dilute and in equilibrium with the perfect crystal. A strongly bound one soon fills its sites, and then gains less.", "easiest_direction_less_the_perfect_crystal_eV": {"r²SCAN": -0.63, "PBEsol": -0.72, "RPBE": -0.59}, "agreement": "The methods agree on the sign. In r²SCAN, PBEsol and RPBE that flux has a lower activation energy along the interface. They span 0.13 eV, or 18% of the largest."}, "log10_rates": {"about": "The common logarithm of (kT/h) exp(−E/kT), per second, with that activation energy as E. The prefactor is assumed, and entropies and correlation are left out, so it may be off by a few powers of ten.", "at_100_C": {"easiest direction": {"r²SCAN": -27.6, "PBEsol": -31.1, "RPBE": -25.2, "spread": 5.9}, "perfect crystal": {"r²SCAN": -34.1, "PBEsol": -38.7, "RPBE": -30.9, "spread": 7.8}}, "at_400_C": {"easiest direction": {"r²SCAN": -9.3, "PBEsol": -11.3, "RPBE": -8.0, "spread": 3.3}, "perfect crystal": {"r²SCAN": -12.9, "PBEsol": -15.5, "RPBE": -11.1, "spread": 4.4}}}}, "structures": {"of": "Zn in place of Rh, with one Rh vacancy, at the interface, relaxed in r²SCAN", "cell_A": [[10.7495, 0.0, 0.0], [-5.3747, 9.3093, 0.0], [-5.3747, 3.1031, 24.1894]], "interface_at_z_A": 12.09, "symbols": "N N N N N N N N N N N N N Ta Ta Ta Ta Ta Ta Ta Ta Ta Ta Ta Ta Ta Rh Rh Rh Rh Rh Rh Rh Rh Rh Rh Rh Rh Rh Rh Rh Rh Ta Ta Ta Ta Ta Ta Ta Ta Ta Ta Ta Ta Ta N N N N N N N N N N N N N Ta Ta Ta Ta Ta Ta Ta Ta Ta Ta Ta Ta Ta N N N N N N N N N N N N N Ta Ta Ta Ta Ta Ta Ta Ta Ta Ta Ta Ta Ta Rh Rh Rh Rh Rh Rh Rh Rh Rh Rh Rh Rh Rh Rh Rh Rh Rh Rh Rh Rh Rh Rh Rh Rh Rh Rh Rh Rh Rh Rh Rh Rh Rh Rh Rh Rh Rh Rh Rh Rh Rh Rh Rh Rh Rh Rh Rh Rh Rh Rh Rh Rh Rh Rh Rh Rh Rh Rh Rh Rh Rh Rh Rh Rh Rh Rh Rh Rh Rh Rh Rh Rh Rh Rh Rh Rh Rh Rh Zn", "lowest_form_A": [[-4.19, 4.28, 20.4], [-6.25, 6.43, 20.37], [3.67, 3.55, 20.37], [2.47, 8.57, 20.37], [1.62, 5.72, 20.35], [0.8, 2.88, 20.37], [0.4, 10.71, 20.4], [-0.43, 7.85, 20.37], [-1.28, 5.03, 20.37], [-7.46, 11.48, 20.4], [-2.5, 10.01, 20.39], [-3.35, 7.15, 20.39], [-5.4, 9.31, 20.39], [-2.53, 3.9, 21.87], [-4.65, 5.93, 21.86], [5.28, 3.03, 21.87], [-6.62, 8.07, 21.86], [3.23, 5.2, 21.83], [-2.97, 11.68, 21.86], [-8.63, 10.22, 21.87], [1.27, 7.37, 21.83], [0.37, 4.59, 21.83], [-5.81, 11.04, 21.86], [-0.8, 9.49, 21.86], [-1.66, 6.72, 21.86], [-3.75, 8.82, 21.84], [0.38, 0.38, 0.05], [-6.38, 5.85, 24.04], [-7.96, 8.1, 24.03], [-3.88, 7.31, 0.05], [3.0, 0.16, 0.05], [-3.61, 5.72, 24.09], [-5.05, 8.05, 24.04], [-6.5, 10.25, 24.09], [0.36, 3.27, 24.04], [-1.03, 5.54, 24.03], [-2.44, 8.08, 24.04], [-3.77, 10.33, 24.04], [3.1, 3.51, 24.03], [1.62, 5.72, 23.97], [0.14, 8.04, 24.04], [-1.14, 10.49, 24.09], [-2.49, 3.94, 13.21], [-4.63, 5.97, 13.22], [5.36, 3.09, 13.05], [-6.61, 8.1, 13.21], [3.24, 5.2, 13.23], [2.46, 2.38, 13.19], [2.13, 10.27, 13.18], [1.28, 7.39, 13.24], [0.38, 4.59, 13.24], [-0.41, 1.74, 13.2], [-0.77, 9.53, 13.2], [-1.64, 6.75, 13.22], [-3.73, 8.84, 13.2], [-4.16, 4.32, 14.64], [4.51, 6.45, 14.69], [3.71, 3.56, 14.65], [2.48, 8.6, 14.69], [1.64, 5.73, 14.72], [0.82, 2.88, 14.69], [0.42, 10.76, 14.62], [-0.41, 7.88, 14.7], [-1.25, 5.05, 14.71], [-2.07, 2.18, 14.66], [-2.48, 10.02, 14.66], [-3.33, 7.17, 14.68], [-5.39, 9.33, 14.66], [-2.5, 3.83, 16.09], [-4.57, 5.97, 16.09], [5.36, 3.1, 16.05], [-6.63, 8.12, 16.09], [3.29, 5.25, 16.1], [2.47, 2.38, 16.08], [2.06, 10.28, 16.08], [1.23, 7.41, 16.1], [0.4, 4.54, 16.1], [-5.8, 10.99, 16.09], [-0.83, 9.55, 16.08], [-1.67, 6.69, 16.1], [-3.74, 8.84, 16.08], [-4.16, 4.29, 17.52], [-6.22, 6.44, 17.53], [3.71, 3.57, 17.52], [2.47, 8.6, 17.53], [1.64, 5.73, 17.53], [0.81, 2.86, 17.53], [0.4, 10.75, 17.52], [-0.43, 7.88, 17.53], [-1.27, 5.02, 17.53], [-7.46, 11.46, 17.53], [-2.5, 10.02, 17.52], [-3.33, 7.16, 17.53], [-5.39, 9.32, 17.53], [-2.51, 3.82, 18.97], [-4.58, 5.96, 18.97], [5.35, 3.09, 18.97], [-6.64, 8.12, 18.97], [3.28, 5.24, 18.96], [-2.92, 11.68, 18.96], [-8.7, 10.26, 18.97], [1.22, 7.4, 18.96], [0.38, 4.53, 18.96], [-5.81, 10.98, 18.97], [-0.84, 9.54, 18.97], [-1.68, 6.68, 18.97], [-3.75, 8.83, 18.97], [-3.77, 8.8, 2.25], [0.26, 1.88, 2.19], [-1.12, 4.17, 2.15], [-2.48, 6.46, 2.18], [-1.04, 8.76, 2.18], [2.98, 1.78, 2.17], [1.62, 4.14, 2.14], [0.25, 6.46, 2.14], [1.64, 8.82, 2.14], [5.66, 1.79, 2.14], [4.29, 4.11, 2.13], [2.94, 6.49, 2.13], [4.31, 8.86, 2.18], [8.32, 1.85, 2.14], [6.94, 4.13, 2.14], [5.58, 6.46, 2.18], [-2.43, 8.01, 4.39], [1.6, 1.04, 4.39], [0.25, 3.38, 4.35], [-1.1, 5.69, 4.36], [0.26, 7.99, 4.34], [4.29, 1.02, 4.36], [2.93, 3.36, 4.34], [1.6, 5.68, 4.35], [2.94, 8.01, 4.35], [6.98, 1.02, 4.33], [5.61, 3.35, 4.34], [4.26, 5.68, 4.35], [-5.14, 8.01, 4.38], [-1.09, 1.05, 4.36], [-2.44, 3.37, 4.33], [-3.8, 5.68, 4.36], [-1.09, 7.24, 6.56], [-2.44, 9.57, 6.56], [1.56, 2.6, 6.55], [0.23, 4.9, 6.57], [1.57, 7.22, 6.57], [0.24, 9.56, 6.53], [4.26, 2.58, 6.53], [2.92, 4.9, 6.57], [4.26, 7.2, 6.56], [2.91, 9.54, 6.53], [6.95, 2.57, 6.5], [5.61, 4.88, 6.54], [-3.78, 7.22, 6.55], [-5.15, 9.55, 6.55], [-1.12, 2.58, 6.53], [-2.45, 4.89, 6.55], [0.21, 6.44, 8.78], [-1.15, 8.81, 8.75], [2.85, 1.81, 8.72], [1.58, 4.12, 8.78], [2.92, 6.46, 8.79], [1.54, 8.75, 8.73], [4.28, 4.16, 8.75], [-5.1, 6.43, 8.75], [4.26, 8.74, 8.73], [8.26, 1.74, 8.69], [-3.8, 4.11, 8.73], [-2.44, 6.45, 8.75], [-3.81, 8.78, 8.73], [0.19, 1.76, 8.74], [-1.12, 4.07, 8.75], [1.56, 5.68, 11.12], [0.1, 7.97, 11.04], [-1.18, 10.48, 10.95], [3.01, 3.47, 10.99], [4.3, 5.74, 11.01], [2.76, 8.02, 11.04], [1.35, 10.37, 10.84], [-3.72, 5.56, 10.98], [-5.12, 7.96, 11.02], [-6.61, 10.22, 11.0], [-2.52, 3.2, 10.87], [-1.09, 5.51, 11.06], [-2.48, 8.01, 11.02], [-3.86, 10.32, 11.03], [0.26, 3.28, 11.02], [5.55, 1.85, 8.69]], "top_of_the_easiest_route_A": [[-4.19, 4.28, 20.4], [-6.25, 6.43, 20.37], [3.67, 3.55, 20.37], [2.47, 8.57, 20.37], [1.62, 5.72, 20.35], [0.8, 2.88, 20.37], [0.4, 10.71, 20.4], [-0.43, 7.85, 20.37], [-1.28, 5.03, 20.37], [-7.46, 11.48, 20.4], [-2.5, 10.01, 20.39], [-3.35, 7.15, 20.39], [-5.4, 9.31, 20.39], [-2.53, 3.9, 21.87], [-4.65, 5.93, 21.86], [5.28, 3.03, 21.87], [-6.62, 8.07, 21.86], [3.23, 5.2, 21.83], [-2.97, 11.68, 21.86], [-8.63, 10.22, 21.87], [1.27, 7.37, 21.83], [0.37, 4.59, 21.83], [-5.81, 11.04, 21.86], [-0.8, 9.49, 21.86], [-1.66, 6.72, 21.86], [-3.75, 8.82, 21.84], [0.38, 0.38, 0.05], [-6.38, 5.85, 24.04], [-7.96, 8.1, 24.03], [-3.88, 7.31, 0.05], [3.0, 0.16, 0.05], [-3.61, 5.72, 24.09], [-5.05, 8.05, 24.04], [-6.5, 10.25, 24.09], [0.36, 3.27, 24.04], [-1.03, 5.54, 24.03], [-2.44, 8.08, 24.04], [-3.77, 10.33, 24.04], [3.1, 3.51, 24.03], [1.62, 5.72, 23.97], [0.14, 8.04, 24.04], [-1.14, 10.49, 24.09], [-2.54, 3.88, 13.18], [-4.6, 5.94, 13.12], [5.32, 3.02, 13.16], [-6.6, 8.06, 13.19], [3.26, 5.2, 13.24], [2.43, 2.38, 13.2], [2.12, 10.19, 13.2], [1.28, 7.38, 13.24], [0.39, 4.57, 13.26], [-0.42, 1.73, 13.2], [-0.79, 9.51, 13.21], [-1.66, 6.71, 13.24], [-3.76, 8.83, 13.22], [-4.18, 4.28, 14.64], [4.54, 6.42, 14.66], [3.7, 3.55, 14.68], [2.49, 8.56, 14.7], [1.64, 5.72, 14.72], [0.82, 2.87, 14.7], [0.41, 10.71, 14.67], [-0.42, 7.85, 14.7], [-1.27, 5.02, 14.69], [-2.08, 2.15, 14.66], [-2.49, 10.01, 14.67], [-3.34, 7.16, 14.68], [-5.39, 9.31, 14.67], [-2.51, 3.81, 16.08], [-4.57, 5.95, 16.07], [5.36, 3.08, 16.08], [-6.63, 8.1, 16.09], [3.3, 5.23, 16.1], [2.47, 2.37, 16.09], [2.06, 10.25, 16.09], [1.23, 7.38, 16.11], [0.39, 4.53, 16.11], [-5.81, 10.98, 16.09], [-0.84, 9.53, 16.09], [-1.68, 6.67, 16.1], [-3.74, 8.82, 16.09], [-4.16, 4.28, 17.52], [-6.22, 6.43, 17.52], [3.7, 3.56, 17.53], [2.47, 8.59, 17.53], [1.63, 5.72, 17.53], [0.8, 2.85, 17.53], [0.4, 10.73, 17.53], [-0.44, 7.87, 17.53], [-1.28, 5.0, 17.53], [-7.47, 11.45, 17.53], [-2.5, 10.01, 17.53], [-3.34, 7.15, 17.53], [-5.4, 9.3, 17.53], [-2.52, 3.81, 18.97], [-4.58, 5.95, 18.97], [5.35, 3.08, 18.97], [-6.64, 8.11, 18.97], [3.28, 5.23, 18.96], [-2.92, 11.68, 18.97], [-8.7, 10.26, 18.98], [1.22, 7.39, 18.96], [0.38, 4.53, 18.96], [-5.81, 10.98, 18.97], [-0.85, 9.53, 18.97], [-1.69, 6.67, 18.97], [-3.75, 8.82, 18.97], [-3.76, 8.82, 2.24], [0.28, 1.9, 2.19], [-1.11, 4.2, 2.14], [-2.48, 6.49, 2.17], [-1.03, 8.79, 2.18], [2.99, 1.8, 2.17], [1.62, 4.17, 2.13], [0.26, 6.48, 2.12], [1.64, 8.84, 2.14], [5.67, 1.82, 2.13], [4.29, 4.13, 2.13], [2.95, 6.51, 2.12], [4.32, 8.87, 2.18], [8.33, 1.88, 2.15], [6.95, 4.16, 2.13], [5.59, 6.48, 2.17], [-2.42, 8.04, 4.39], [1.6, 1.08, 4.38], [0.27, 3.43, 4.34], [-1.08, 5.73, 4.34], [0.27, 8.04, 4.35], [4.3, 1.06, 4.35], [2.94, 3.4, 4.34], [1.61, 5.73, 4.34], [2.95, 8.05, 4.34], [6.99, 1.06, 4.32], [5.62, 3.39, 4.32], [4.27, 5.72, 4.34], [-5.12, 8.06, 4.38], [-1.07, 1.09, 4.36], [-2.43, 3.42, 4.33], [-3.79, 5.72, 4.35], [-1.1, 7.26, 6.56], [-2.44, 9.59, 6.56], [1.58, 2.64, 6.55], [0.25, 4.97, 6.56], [1.58, 7.29, 6.56], [0.23, 9.6, 6.52], [4.26, 2.63, 6.52], [2.93, 4.96, 6.56], [4.27, 7.27, 6.53], [2.93, 9.59, 6.52], [6.97, 2.6, 6.47], [5.63, 4.94, 6.5], [-3.76, 7.26, 6.56], [-5.12, 9.6, 6.56], [-1.09, 2.63, 6.53], [-2.43, 4.97, 6.54], [0.2, 6.51, 8.78], [2.9, 1.86, 8.73], [1.61, 4.18, 8.78], [2.88, 6.54, 8.77], [1.52, 8.86, 8.74], [5.54, 1.84, 8.66], [4.3, 4.19, 8.74], [-5.21, 6.48, 8.66], [4.26, 8.8, 8.73], [8.28, 1.8, 8.66], [-3.79, 4.07, 8.62], [-3.0, 6.14, 9.8], [-3.78, 8.75, 8.75], [0.23, 1.81, 8.75], [-1.08, 4.23, 8.7], [1.66, 5.78, 11.12], [0.18, 8.13, 11.02], [-1.13, 10.61, 10.98], [3.22, 3.64, 11.08], [4.25, 6.06, 11.05], [2.74, 8.22, 11.06], [1.46, 10.68, 10.89], [6.04, 4.19, 11.09], [-4.97, 8.04, 10.98], [-6.53, 10.32, 10.96], [-2.25, 3.38, 10.77], [-0.91, 5.62, 11.14], [-2.36, 8.23, 11.12], [-3.79, 10.39, 11.02], [0.46, 3.35, 11.04], [-1.15, 8.78, 8.75]]}, "run_times": ["search for forms and paths on the learned potential PET-MAD, 21 runs (107 to 187 atoms): 2 to 2,922 s each on 8 vCPUs (AMD EPYC, Intel Xeon).", "search for forms and paths on the learned potential PET-MAD, 2 runs (186 to 188 atoms): 6,034 to 6,141 s each on 16 vCPUs (AMD EPYC, Intel Xeon).", "force constants on the learned potential PET-MAD, from which DFT's optimiser starts, 34 runs (186 to 187 atoms): 62 to 428 s each on 8 vCPUs (AMD EPYC, Intel Xeon).", "r²SCAN relaxations of forms, paths and saddles in the DFT code, 35 runs (186 to 187 atoms): 22 to 201 s each on one H100.", "r²SCAN single point, with a search for lower electronic states, in the DFT code, 22 runs (107 to 187 atoms): 37 to 120 s each on one H100.", "PBEsol stresses of the perfect crystal, for its lattice, in the DFT code (1 atoms): 6 s on 16 vCPUs (AMD EPYC).", "PBEsol single point, with a search for lower electronic states, in the DFT code, 10 runs (107 to 187 atoms): 22 to 54 s each on one H100.", "RPBE stresses of the perfect crystal, for its lattice, in the DFT code (1 atoms): 5 s on 16 vCPUs (AMD EPYC).", "RPBE single point, with a search for lower electronic states, in the DFT code, 10 runs (107 to 187 atoms): 23 to 65 s each on one H100.", "r²SCAN single point, with a search for lower electronic states, in the DFT code (187 atoms): 94 s on one H200.", "PBEsol single point, with a search for lower electronic states, in the DFT code, 2 runs (108 to 187 atoms): 21 to 45 s each on one H200.", "RPBE single point, with a search for lower electronic states, in the DFT code, 2 runs (108 to 187 atoms): 22 to 50 s each on one H200.", "r²SCAN relaxations of forms, paths and saddles in the DFT code, 6 runs (107 to 108 atoms): 428 to 1,371 s each on 8 vCPUs (AMD EPYC, Intel Xeon, Intel Xeon 6975P-C)."]}